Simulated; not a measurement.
{"material": "amorphous Ga₄₁In₃₂Zn₂₇ oxide", "nominal_atomic_percent": {"Ga": 17.34, "In": 13.53, "O": 57.72, "Zn": 11.42}, "how_its_cells_were_made": "The learned potential PET-MAD-S 1.6 cooled 6 melts of about 99 atoms (starting temperature 3200 to 3500 K) at 70 to 78 K/ps, with its pressure corrected to DFT's, to 45% of their starting temperature, and then to 300 K in a few ps. VASP, in r²SCAN+rVV10 without spin, then relaxed each glass's atoms and volume at 0 K. Springs kept the hot anions from pairing. So fast a quench leaves more disorder than a real glass has, and the composition may really crystallise or unmix.", "cell": "Number 3 of 6. One cell's values scatter about the glass's.", "atoms_in_the_cell": {"Ga": 17, "In": 13, "O": 56, "Zn": 11}, "structure": {"method": "A learned potential's quench, last relaxed in r²SCAN+rVV10 by our DFT code.", "cubic_cell_side_angstrom": 10.797, "positions_angstrom": {"Ga": [[6.09, 5.02, 2.04], [3.28, 0.28, 9.45], [6.59, 1.43, 8.16], [2.56, 5.28, 7.18], [5.76, 4.46, 7.11], [9.34, 1.71, 6.7], [10.74, 7.01, 0.45], [9.24, 4.58, 7.91], [4.19, 2.13, 1.45], [4.52, 7.46, 2.61], [10.79, 10.44, 9.15], [6.55, 10.53, 2.18], [10.36, 7.65, 4.47], [4.16, 5.45, 4.53], [6.25, 7.98, 5.91], [1.72, 8.42, 2.51], [9.61, 2.12, 10.25]], "In": [[5.66, 9.1, 8.54], [8.53, 7.6, 8.58], [8.07, 5.03, 5.04], [9.33, 2.09, 3.3], [8.07, 10.19, 5.26], [4.19, 10.21, 4.35], [6.17, 2.42, 4.32], [8.79, 4.83, 0.82], [1.03, 10.66, 5.08], [6.65, 2.61, 0.33], [2.42, 8.0, 9.47], [9.64, 9.94, 1.64], [1.24, 1.74, 1.59]], "O": [[1.02, 7.07, 3.48], [5.74, 3.13, 2.4], [7.63, 8.78, 6.98], [4.89, 7.85, 7.1], [7.5, 0.67, 3.46], [8.74, 2.63, 1.2], [10.05, 0.3, 10.7], [0.19, 8.8, 5.74], [4.04, 9.19, 9.93], [6.77, 4.72, 0.33], [1.67, 4.17, 8.31], [7.53, 4.94, 7.18], [3.15, 7.96, 1.46], [2.88, 1.7, 8.35], [2.2, 9.95, 3.42], [5.61, 0.85, 1.09], [5.01, 9.49, 2.54], [8.11, 3.0, 4.72], [6.11, 9.53, 4.93], [7.65, 0.97, 6.74], [5.19, 0.27, 8.55], [4.61, 1.34, 5.0], [5.54, 4.39, 5.23], [9.91, 5.9, 4.74], [9.52, 4.05, 9.66], [2.16, 7.11, 7.44], [7.7, 9.54, 1.19], [9.03, 8.69, 3.61], [6.71, 7.69, 9.47], [10.4, 1.21, 8.22], [9.82, 0.63, 5.25], [5.47, 2.77, 7.7], [6.94, 6.75, 4.84], [1.26, 6.48, 10.09], [8.96, 6.94, 10.78], [1.71, 1.75, 5.8], [4.05, 7.37, 4.49], [4.39, 5.51, 2.7], [6.2, 7.1, 1.91], [1.77, 9.98, 9.05], [10.0, 3.39, 6.77], [2.89, 2.32, 2.72], [10.69, 0.57, 2.7], [2.95, 0.67, 0.51], [7.86, 5.27, 2.8], [2.96, 10.07, 6.06], [2.64, 4.77, 5.36], [0.34, 3.25, 3.29], [0.63, 2.67, 10.69], [0.4, 8.64, 1.19], [9.83, 6.29, 7.71], [10.74, 5.37, 1.33], [4.24, 5.08, 7.94], [4.54, 3.03, 10.7], [7.76, 1.84, 9.53], [10.23, 8.77, 8.75]], "Zn": [[3.21, 8.15, 6.16], [7.21, 7.78, 0.47], [3.86, 3.34, 8.96], [0.25, 5.18, 3.26], [1.09, 2.45, 7.6], [7.71, 7.3, 3.16], [3.84, 9.83, 1.03], [0.81, 4.5, 10.06], [3.57, 1.23, 6.62], [1.99, 3.04, 4.39], [0.29, 7.7, 7.32]]}}, "density": {"method": "The volume that VASP's r²SCAN+rVV10 gave after the learned potential's quench.", "known_error": "It was 4% from the measured density (root mean square) in 45 oxide glasses and dense films.", "g_per_cm3": 5.66}, "thermal_conductivity": {"method": "Calculated by the harmonic theory of Allen and Feldman, in r²SCAN+rVV10 without spin, by our plane-wave PAW DFT code. That relaxed the cell's atoms again at its volume, to 0.003 eV/Å, and found its force constants by perturbation theory, at 500 eV and Γ. They were interpolated to 4×4×4 wavevectors, with the long-ranged forces of the Born charges. A mode's diffusivity sums its couplings to the others by the heat flux, and we gave that sum's delta function a Gaussian's standard deviation of 1 meV, which is four spacings of the lower half of the modes. The modes have Bose–Einstein statistics, and the structure is frozen at every temperature. Anharmonicity, the long free paths of sound waves, any electrons' heat and a film's interfaces are left out.", "known_error": "It usually reads low, and it failed its check on films. For about 55 bulk oxide glasses at room temperature, it gave a median 0.8 of the measured value, and 0.65 to 1.1 for eight in ten. About a quarter of those were measured as diffusivities, which we multiplied by our own heat capacities. For 19 oxide and nitride films the median was 0.8 too, but that range was 0.5 to 1.6, and it predicted the changes between one laboratory's films no better than assuming none. In–Zn and In–Ga–Zn oxides read 0.45 to 0.75, and no oxide of Hf or Zr could be checked. Other temperatures are nearly unchecked, and the cold values can be much lower still, as Si₃N₄'s was at 100 K.", "at_300_k_w_per_m_k": 0.718, "along_x_y_and_z_at_300_k_w_per_m_k": [0.756, 0.726, 0.672], "by_temperature_w_per_m_k": {"100 K": 0.441, "150 K": 0.558, "200 K": 0.633, "250 K": 0.683, "300 K": 0.718, "400 K": 0.76, "500 K": 0.783, "600 K": 0.797}}, "dielectric_response": {"method": "Perturbation theory in r²SCAN+rVV10 by our DFT code, on a shifted 2×2×2 mesh, with the ions' part from the harmonic modes at Γ. One soft mode can dominate that part in a cell.", "known_error": "These weren't themselves checked against measurements. In 356 oxide cells both constants were a median 2% above those of a method in VASP, whose static constant erred by about 25% against measured oxides. That one was 1.6 to 1.8 times too high for five of nine films with much La or Zr, and only 0.4 to 0.6 of the four highest measured constants, those of Nb₂O₅, SrTa₂O₆, LaLuO₃ and a bismuth borate.", "electronic_dielectric_constant": 3.9, "static_dielectric_constant": 13.9, "mean_born_charges_e": {"Ga": 2.82, "In": 3.15, "O": -2.01, "Zn": 2.14}}, "run_times": ["r²SCAN+rVV10 relaxation, perturbation theory with a field and Allen–Feldman sums in our DFT code (97 atoms): 822 s on 16 vCPUs (AMD EPYC)."]}